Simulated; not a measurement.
{"material": "amorphous Nb₀.₇Zr₀.₃O₂.₀₁N₀.₂₂ on GaN", "family": "amorphous insulators on GaN and silicon carbide", "design": {"channel": "GaN", "host": "Nb", "guest": "Zr", "share": 0.3, "nitrogen": 0.1}, "what": "one periodic stack of amorphous Nb₀.₇Zr₀.₃O₂.₀₁N₀.₂₂ and GaN(0001), with two interfaces", "formula": "Ga120Nb23Zr10H18N129O73", "method": "Quenched from the melt with the learned potential PET-MAD, and partly relaxed in r²SCAN with the channel's inner planes held. The barriers use this stack's line-up, HSE06 edges for the channel, and dielectric-dependent PBE0 edges for the vibrating glass. The channel is two mirrored halves, whose backs are capped with hydrogen and face each other across a gap.", "check_against_measurements": {"summary": "Barriers for holes were compared with 18 photoemission values from three groups, mostly of simple oxides on GaN. A change of insulator within one group's values was 0.63 eV off, against 1.03 eV for predicting no change, but among the metal oxides alone it was hardly better than predicting no change. Barriers for electrons failed the same check (1.6 eV off, no better than no change), and oxynitrides, the interface's own dipole and the other properties are unchecked.", "properties": {"barrier for holes": {"bar": "missed, with an error in a change of 0.63 eV, where 0.5 was allowed and predicting no change gives 1.03", "least_change_taken_as_resolved": "0.65 eV"}}, "failed": {"barrier for electrons": "an error in a change of 1.63 eV, against a bar of 0.50 and 1.60 for predicting no change"}}, "known_limit": "Against 12 measured cases on GaN and SiC, ten of this method's conduction edges were within about 0.8 eV, as often high as low. MgO's was about 3 eV too low, and that of an oxide of Al and Ti 1.5 eV too high. So a change in the barrier for electrons between insulators was no better than predicting none.", "caveats": ["By our own rule, a cell is partly crystallised if its cations' strongest Bragg peak is over half a perfect crystal's. Glassy ones have 0.15 to 0.4 of it, and some lie between.", "The hybrid's gaps of these glasses can miss those of real films by about 2 eV either way. Silica's is 9.9 eV against a measured 8.9 (Afanas'ev and Stesmans, 2000), and MgO's barriers on GaN are 2.3 eV for holes and 0.1 for electrons, against a measured 1.2 and 2.8 (Supardan and colleagues, 2019)."], "quench_ps": 13.8, "partly_crystallised": false, "strongest_bragg_peak_of_the_cations": 0.228, "barriers_ev": {"electrons": 0.036, "holes": 1.114}, "r2scan_gap_at_one_k_point_ev": 2.129, "largest_force_left_ev_angstrom": 0.109, "structure_from_learned_potential": {"lattice_angstrom": [[9.567, 5.524, 0.0], [-9.567, 5.524, 0.0], [0.0, 0.0, 47.152]], "sites_fractional": [["Ga", 0.0024, 0.5116, 0.5951], ["Ga", 0.1783, 0.8432, 0.5924], ["Ga", 0.0026, 0.994, 0.5972], ["Ga", 0.1638, 0.3387, 0.5972], ["Ga", 0.3373, 0.6745, 0.5946], ["Ga", 0.3314, 0.1765, 0.5968], ["Ga", 0.5013, 0.5068, 0.597], ["Ga", 0.6694, 0.8413, 0.5967], ["Ga", 0.5012, 0.0068, 0.5952], ["Ga", 0.6663, 0.3364, 0.5934], ["Ga", 0.8311, 0.6673, 0.594], ["Ga", 0.8367, 0.1722, 0.5943], ["N", 0.1736, 0.6742, 0.58], ["N", 0.3403, 0.0149, 0.5811], ["N", 0.161, 0.1691, 0.5826], ["N", 0.3352, 0.5043, 0.5824], ["N", 0.5031, 0.8408, 0.5815], ["N", 0.5001, 0.3405, 0.5818], ["N", 0.6668, 0.6732, 0.5822], ["N", 0.8385, 0.0032, 0.5826], ["N", 0.668, 0.1706, 0.5814], ["N", 0.8323, 0.5019, 0.5807], ["N", 0.0025, 0.8294, 0.5805], ["N", 0.9999, 0.3411, 0.5818], ["Ga", 0.1677, 0.6673, 0.5394], ["Ga", 0.335, 0.0029, 0.5398], ["Ga", 0.1654, 0.1668, 0.541], ["Ga", 0.3336, 0.5002, 0.5407], ["Ga", 0.5004, 0.8342, 0.5402], ["Ga", 0.4993, 0.3342, 0.5404], ["Ga", 0.666, 0.6673, 0.5405], ["Ga", 0.8344, 0.9999, 0.5408], ["Ga", 0.6667, 0.1669, 0.5399], ["Ga", 0.8337, 0.5004, 0.5397], ["Ga", 0.0002, 0.8328, 0.5396], ["Ga", 0.0006, 0.3345, 0.5404], ["N", 0.0, 0.5, 0.5264], ["N", 0.1667, 0.8333, 0.5264], ["N", 0.0, 0.0, 0.5264], ["N", 0.1667, 0.3333, 0.5264], ["N", 0.3333, 0.6667, 0.5264], ["N", 0.3333, 0.1667, 0.5264], ["N", 0.5, 0.5, 0.5264], ["N", 0.6667, 0.8333, 0.5264], ["N", 0.5, 0.0, 0.5264], ["N", 0.6667, 0.3333, 0.5264], ["N", 0.8333, 0.6667, 0.5264], ["N", 0.8333, 0.1667, 0.5264], ["Ga", 0.0, 0.5, 0.4849], ["Ga", 0.1667, 0.8333, 0.4849], ["Ga", 0.0, 0.0, 0.4849], ["Ga", 0.1667, 0.3333, 0.4849], ["Ga", 0.3333, 0.6667, 0.4849], ["Ga", 0.3333, 0.1667, 0.4849], ["Ga", 0.5, 0.5, 0.4849], ["Ga", 0.6667, 0.8333, 0.4849], ["Ga", 0.5, 0.0, 0.4849], ["Ga", 0.6667, 0.3333, 0.4849], ["Ga", 0.8333, 0.6667, 0.4849], ["Ga", 0.8333, 0.1667, 0.4849], ["N", 0.1667, 0.6667, 0.4713], ["N", 0.3333, 1.0, 0.4713], ["N", 0.1667, 0.1667, 0.4713], ["N", 0.3333, 0.5, 0.4713], ["N", 0.5, 0.8333, 0.4713], ["N", 0.5, 0.3333, 0.4713], ["N", 0.6667, 0.6667, 0.4713], ["N", 0.8333, 1.0, 0.4713], ["N", 0.6667, 0.1667, 0.4713], ["N", 0.8333, 0.5, 0.4713], ["N", 0.0, 0.8333, 0.4713], ["N", 1.0, 0.3333, 0.4713], ["Ga", 0.1667, 0.6667, 0.4298], ["Ga", 0.3333, 1.0, 0.4298], ["Ga", 0.1667, 0.1667, 0.4298], ["Ga", 0.3333, 0.5, 0.4298], ["Ga", 0.5, 0.8333, 0.4298], ["Ga", 0.5, 0.3333, 0.4298], ["Ga", 0.6667, 0.6667, 0.4298], ["Ga", 0.8333, 1.0, 0.4298], ["Ga", 0.6667, 0.1667, 0.4298], ["Ga", 0.8333, 0.5, 0.4298], ["Ga", 0.0, 0.8333, 0.4298], ["Ga", 1.0, 0.3333, 0.4298], ["N", 0.0, 0.5, 0.4162], ["N", 0.1667, 0.8333, 0.4162], ["N", 0.0, 0.0, 0.4162], ["N", 0.1667, 0.3333, 0.4162], ["N", 0.3333, 0.6667, 0.4162], ["N", 0.3333, 0.1667, 0.4162], ["N", 0.5, 0.5, 0.4162], ["N", 0.6667, 0.8333, 0.4162], ["N", 0.5, 0.0, 0.4162], ["N", 0.6667, 0.3333, 0.4162], ["N", 0.8333, 0.6667, 0.4162], ["N", 0.8333, 0.1667, 0.4162], ["Ga", 0.0, 0.5, 0.3747], ["Ga", 0.1667, 0.8333, 0.3747], ["Ga", 0.0, 0.0, 0.3747], ["Ga", 0.1667, 0.3333, 0.3747], ["Ga", 0.3333, 0.6667, 0.3747], ["Ga", 0.3333, 0.1667, 0.3747], ["Ga", 0.5, 0.5, 0.3747], ["Ga", 0.6667, 0.8333, 0.3747], ["Ga", 0.5, 0.0, 0.3747], ["Ga", 0.6667, 0.3333, 0.3747], ["Ga", 0.8333, 0.6667, 0.3747], ["Ga", 0.8333, 0.1667, 0.3747], ["N", 0.1667, 0.6667, 0.3611], ["N", 0.3333, 1.0, 0.3611], ["N", 0.1667, 0.1667, 0.3611], ["N", 0.3333, 0.5, 0.3611], ["N", 0.5, 0.8333, 0.3611], ["N", 0.5, 0.3333, 0.3611], ["N", 0.6667, 0.6667, 0.3611], ["N", 0.8333, 1.0, 0.3611], ["N", 0.6667, 0.1667, 0.3611], ["N", 0.8333, 0.5, 0.3611], ["N", 0.0, 0.8333, 0.3611], ["N", 1.0, 0.3333, 0.3611], ["H", 0.3333, 1.0, 0.3395], ["H", 0.1667, 0.1667, 0.3395], ["H", 0.3333, 0.5, 0.3395], ["H", 0.5, 0.8333, 0.3395], ["H", 0.6667, 0.6667, 0.3395], ["H", 0.6667, 0.1667, 0.3395], ["H", 0.8333, 0.5, 0.3395], ["H", 0.0, 0.8333, 0.3395], ["H", 1.0, 0.3333, 0.3395], ["Ga", 0.9989, 0.5002, 0.0015], ["Ga", 0.1673, 0.8342, 0.0038], ["Ga", 0.9976, 0.999, 1.0], ["Ga", 0.1675, 0.3335, 0.9984], ["Ga", 0.3287, 0.6679, 0.0006], ["Ga", 0.3322, 0.1658, 0.9996], ["Ga", 0.4989, 0.4995, 0.9987], ["Ga", 0.6558, 0.8258, 0.9997], ["Ga", 0.4999, 0.9988, 0.9987], ["Ga", 0.6658, 0.3291, 0.0019], ["Ga", 0.8276, 0.6611, 0.0002], ["Ga", 0.8341, 0.1651, 0.0014], ["N", 0.1639, 0.6657, 0.0155], ["N", 0.336, 0.0028, 0.0141], ["N", 0.1651, 0.1671, 0.0135], ["N", 0.3333, 0.5007, 0.0121], ["N", 0.4948, 0.8318, 0.0148], ["N", 0.4987, 0.3327, 0.0133], ["N", 0.663, 0.6629, 0.0137], ["N", 0.8272, 0.9925, 0.0131], ["N", 0.6671, 0.1643, 0.0138], ["N", 0.831, 0.4974, 0.0143], ["N", 0.9941, 0.8297, 0.0134], ["N", 0.0033, 0.3353, 0.0137], ["Ga", 0.1669, 0.6663, 0.056], ["Ga", 0.3351, 0.0013, 0.0552], ["Ga", 0.1668, 0.1672, 0.0547], ["Ga", 0.3335, 0.5001, 0.0543], ["Ga", 0.4994, 0.8334, 0.0552], ["Ga", 0.4994, 0.3335, 0.0548], ["Ga", 0.6658, 0.6661, 0.0548], ["Ga", 0.8321, 0.9981, 0.0547], ["Ga", 0.6663, 0.1656, 0.0551], ["Ga", 0.8334, 0.5, 0.0554], ["Ga", 0.9985, 0.8328, 0.0551], ["Ga", 0.0014, 0.334, 0.055], ["N", 0.0, 0.5, 0.0687], ["N", 0.1667, 0.8333, 0.0687], ["N", 0.0, 0.0, 0.0687], ["N", 0.1667, 0.3333, 0.0687], ["N", 0.3333, 0.6667, 0.0687], ["N", 0.3333, 0.1667, 0.0687], ["N", 0.5, 0.5, 0.0687], ["N", 0.6667, 0.8333, 0.0687], ["N", 0.5, 0.0, 0.0687], ["N", 0.6667, 0.3333, 0.0687], ["N", 0.8333, 0.6667, 0.0687], ["N", 0.8333, 0.1667, 0.0687], ["Ga", 0.0, 0.5, 0.1102], ["Ga", 0.1667, 0.8333, 0.1102], ["Ga", 0.0, 0.0, 0.1102], ["Ga", 0.1667, 0.3333, 0.1102], ["Ga", 0.3333, 0.6667, 0.1102], ["Ga", 0.3333, 0.1667, 0.1102], ["Ga", 0.5, 0.5, 0.1102], ["Ga", 0.6667, 0.8333, 0.1102], ["Ga", 0.5, 0.0, 0.1102], ["Ga", 0.6667, 0.3333, 0.1102], ["Ga", 0.8333, 0.6667, 0.1102], ["Ga", 0.8333, 0.1667, 0.1102], ["N", 0.1667, 0.6667, 0.1237], ["N", 0.3333, 1.0, 0.1237], ["N", 0.1667, 0.1667, 0.1237], ["N", 0.3333, 0.5, 0.1237], ["N", 0.5, 0.8333, 0.1237], ["N", 0.5, 0.3333, 0.1237], ["N", 0.6667, 0.6667, 0.1237], ["N", 0.8333, 1.0, 0.1237], ["N", 0.6667, 0.1667, 0.1237], ["N", 0.8333, 0.5, 0.1237], ["N", 0.0, 0.8333, 0.1237], ["N", 1.0, 0.3333, 0.1237], ["Ga", 0.1667, 0.6667, 0.1652], ["Ga", 0.3333, 1.0, 0.1652], ["Ga", 0.1667, 0.1667, 0.1652], ["Ga", 0.3333, 0.5, 0.1652], ["Ga", 0.5, 0.8333, 0.1652], ["Ga", 0.5, 0.3333, 0.1652], ["Ga", 0.6667, 0.6667, 0.1652], ["Ga", 0.8333, 1.0, 0.1652], ["Ga", 0.6667, 0.1667, 0.1652], ["Ga", 0.8333, 0.5, 0.1652], ["Ga", 0.0, 0.8333, 0.1652], ["Ga", 1.0, 0.3333, 0.1652], ["N", 0.0, 0.5, 0.1788], ["N", 0.1667, 0.8333, 0.1788], ["N", 0.0, 0.0, 0.1788], ["N", 0.1667, 0.3333, 0.1788], ["N", 0.3333, 0.6667, 0.1788], ["N", 0.3333, 0.1667, 0.1788], ["N", 0.5, 0.5, 0.1788], ["N", 0.6667, 0.8333, 0.1788], ["N", 0.5, 0.0, 0.1788], ["N", 0.6667, 0.3333, 0.1788], ["N", 0.8333, 0.6667, 0.1788], ["N", 0.8333, 0.1667, 0.1788], ["Ga", 0.0, 0.5, 0.2203], ["Ga", 0.1667, 0.8333, 0.2203], ["Ga", 0.0, 0.0, 0.2203], ["Ga", 0.1667, 0.3333, 0.2203], ["Ga", 0.3333, 0.6667, 0.2203], ["Ga", 0.3333, 0.1667, 0.2203], ["Ga", 0.5, 0.5, 0.2203], ["Ga", 0.6667, 0.8333, 0.2203], ["Ga", 0.5, 0.0, 0.2203], ["Ga", 0.6667, 0.3333, 0.2203], ["Ga", 0.8333, 0.6667, 0.2203], ["Ga", 0.8333, 0.1667, 0.2203], ["N", 0.1667, 0.6667, 0.2339], ["N", 0.3333, 1.0, 0.2339], ["N", 0.1667, 0.1667, 0.2339], ["N", 0.3333, 0.5, 0.2339], ["N", 0.5, 0.8333, 0.2339], ["N", 0.5, 0.3333, 0.2339], ["N", 0.6667, 0.6667, 0.2339], ["N", 0.8333, 1.0, 0.2339], ["N", 0.6667, 0.1667, 0.2339], ["N", 0.8333, 0.5, 0.2339], ["N", 0.0, 0.8333, 0.2339], ["N", 1.0, 0.3333, 0.2339], ["H", 0.3333, 1.0, 0.2555], ["H", 0.1667, 0.1667, 0.2555], ["H", 0.3333, 0.5, 0.2555], ["H", 0.5, 0.8333, 0.2555], ["H", 0.6667, 0.6667, 0.2555], ["H", 0.6667, 0.1667, 0.2555], ["H", 0.8333, 0.5, 0.2555], ["H", 0.0, 0.8333, 0.2555], ["H", 1.0, 0.3333, 0.2555], ["O", 0.6115, 0.4278, 0.7367], ["Zr", 0.3843, 0.5988, 0.8637], ["Nb", 0.3454, 0.8982, 0.6644], ["O", 0.1892, 0.3373, 0.9583], ["Zr", 0.7477, 0.0643, 0.8947], ["O", 0.5323, 0.5467, 0.8489], ["O", 0.3523, 0.4912, 0.9039], ["O", 0.0537, 0.47, 0.6884], ["O", 0.1786, 0.747, 0.6765], ["O", 0.3089, 0.7505, 0.7982], ["O", 0.2738, 0.7061, 0.8604], ["O", 0.4464, 0.9846, 0.8682], ["O", 0.3813, 0.466, 0.7671], ["O", 0.2612, 0.4619, 0.8376], ["O", 0.8083, 0.157, 0.6334], ["Zr", 0.2269, 0.3678, 0.799], ["O", 0.6536, 0.7185, 0.6883], ["N", 0.8032, 0.0171, 0.6895], ["Nb", 0.3324, 0.3545, 0.9295], ["O", 0.6529, 0.1896, 0.8999], ["O", 0.8147, 0.6422, 0.6345], ["N", 0.0139, 0.2766, 0.731], ["O", 0.5116, 0.7838, 0.8403], ["Nb", 0.6602, 0.4581, 0.9403], ["Nb", 0.5104, 0.6928, 0.6625], ["O", 0.321, 0.218, 0.634], ["N", 0.0348, 0.576, 0.6331], ["O", 0.4985, 0.257, 0.8536], ["Nb", 0.9076, 0.5365, 0.8783], ["Nb", 0.5817, 0.4298, 0.832], ["O", 0.6922, 0.0466, 0.7443], ["O", 0.301, 0.0387, 0.9019], ["Nb", 0.1598, 0.5377, 0.6528], ["O", 0.8603, 0.001, 0.9183], ["O", 0.1691, 0.8435, 0.9647], ["Zr", 0.17, 0.003, 0.9383], ["O", 0.4892, 0.4625, 0.9581], ["Nb", 0.0315, 0.4552, 0.7264], ["O", 0.0217, 0.0152, 0.961], ["Zr", 0.3109, 0.3436, 0.6611], ["O", 0.7736, 0.6128, 0.962], ["Nb", 0.4613, 0.3559, 0.7677], ["O", 0.3067, 0.7788, 0.9152], ["O", 0.0068, 0.7176, 0.8632], ["O", 0.9636, 0.8399, 0.6854], ["Nb", 0.1458, 0.6731, 0.7756], ["O", 0.7556, 0.4943, 0.8483], ["Zr", 0.6475, 0.1218, 0.7797], ["O", 0.0465, 0.5687, 0.9054], ["Nb", 0.6547, 0.4817, 0.6558], ["O", 0.7559, 0.0181, 0.7947], ["O", 0.7983, 0.5468, 0.6884], ["Zr", 0.2201, 0.8361, 0.8823], ["O", 0.6331, 0.4563, 0.7931], ["O", 0.1366, 0.2029, 0.7737], ["O", 0.3219, 0.1577, 0.9606], ["O", 0.5848, 0.8827, 0.9056], ["Nb", 0.4844, 0.8281, 0.941], ["O", 0.0099, 0.5409, 0.9633], ["O", 0.0866, 0.8091, 0.9167], ["O", 0.3418, 0.5458, 0.6785], ["Zr", 0.0458, 0.8143, 0.8206], ["Nb", 0.7971, 0.5535, 0.7278], ["O", 0.3409, 0.6917, 0.635], ["Nb", 0.4057, 0.8625, 0.8311], ["O", 0.6681, 0.3285, 0.9619], ["O", 0.659, 0.3525, 0.6332], ["O", 0.8268, 0.3578, 0.7254], ["O", 0.4821, 0.85, 0.6786], ["Nb", 0.963, 0.4055, 0.8162], ["O", 0.2953, 0.6764, 0.9617], ["O", 0.9418, 0.4111, 0.856], ["O", 0.5038, 0.0115, 0.6354], ["Nb", 0.1373, 0.6833, 0.94], ["O", 0.2016, 0.2375, 0.6959], ["N", 0.5178, 0.529, 0.6394], ["N", 0.1671, 0.3823, 0.6365], ["O", 0.2198, 0.8818, 0.6318], ["O", 0.5884, 0.7677, 0.9636], ["Nb", 0.7869, 0.1549, 0.714], ["O", 0.5107, 0.3529, 0.6829], ["O", 0.8842, 0.1803, 0.9644], ["O", 0.5129, 0.0282, 0.8103], ["Nb", 0.9882, 0.1695, 0.935], ["O", 0.96, 0.5829, 0.7488], ["Nb", 0.838, 0.8651, 0.7041], ["O", 0.4817, 0.3212, 0.9139], ["O", 0.8005, 0.721, 0.7342], ["O", 0.1996, 0.622, 0.7414], ["O", 0.0026, 0.925, 0.6324], ["O", 0.7945, 0.3011, 0.7992], ["Zr", 0.019, 0.7698, 0.6498], ["O", 0.1208, 0.8264, 0.7802], ["O", 0.2316, 0.9024, 0.8385], ["O", 0.771, 0.5033, 0.9067], ["Nb", 0.4848, 0.157, 0.8861], ["O", 0.0175, 0.2564, 0.8196], ["N", 0.514, 0.9812, 0.9597], ["Zr", 0.5023, 0.2024, 0.7111], ["O", 0.3561, 0.0318, 0.6902], ["O", 0.1103, 0.4689, 0.7869], ["Nb", 0.6773, 0.0211, 0.6563], ["O", 0.9782, 0.0003, 0.731], ["O", 0.5411, 0.1793, 0.7538], ["Nb", 0.1247, 0.1821, 0.7329], ["O", 0.0059, 0.5995, 0.8096], ["N", 0.645, 0.8525, 0.6367], ["O", 0.3394, 0.2226, 0.7397], ["N", 0.646, 0.1503, 0.6907], ["O", 0.7931, 0.0453, 0.8556], ["N", 0.9548, 0.9304, 0.8231], ["Nb", 0.8855, 0.0517, 0.8218], ["O", 0.3816, 0.3075, 0.8063], ["O", 0.934, 0.2515, 0.9082], ["O", 0.1723, 0.1832, 0.9167]]}, "structure_after_r2scan": {"lattice_angstrom": [[9.567, 5.524, 0.0], [-9.567, 5.524, 0.0], [0.0, 0.0, 47.152]], "sites_fractional": [["Ga", 0.0025, 0.5072, 0.595], ["Ga", 0.1785, 0.84, 0.5919], ["Ga", 0.0029, 0.9898, 0.5974], ["Ga", 0.1641, 0.3348, 0.5969], ["Ga", 0.337, 0.6708, 0.5947], ["Ga", 0.3321, 0.1731, 0.5962], ["Ga", 0.5016, 0.5032, 0.5968], ["Ga", 0.6682, 0.837, 0.5963], ["Ga", 0.5015, 0.0031, 0.595], ["Ga", 0.6665, 0.3334, 0.5929], ["Ga", 0.831, 0.6638, 0.5939], ["Ga", 0.8367, 0.1679, 0.5938], ["N", 0.1734, 0.6708, 0.58], ["N", 0.3408, 0.0118, 0.581], ["N", 0.1611, 0.1653, 0.5826], ["N", 0.3353, 0.5015, 0.5823], ["N", 0.5022, 0.8373, 0.5813], ["N", 0.5005, 0.3376, 0.5815], ["N", 0.6672, 0.6698, 0.5821], ["N", 0.8388, 0.9993, 0.5826], ["N", 0.6682, 0.1674, 0.5813], ["N", 0.833, 0.4992, 0.5806], ["N", 0.0026, 0.8261, 0.5804], ["N", 0.0001, 0.3374, 0.5817], ["Ga", 0.1677, 0.6669, 0.5394], ["Ga", 0.3352, 0.0027, 0.5397], ["Ga", 0.1652, 0.1663, 0.541], ["Ga", 0.3337, 0.4999, 0.5407], ["Ga", 0.5002, 0.8337, 0.5401], ["Ga", 0.4993, 0.3341, 0.5402], ["Ga", 0.6661, 0.6669, 0.5404], ["Ga", 0.8345, 0.9992, 0.5408], ["Ga", 0.6666, 0.1665, 0.5398], ["Ga", 0.8339, 0.5002, 0.5396], ["Ga", 0.0, 0.8325, 0.5396], ["Ga", 0.0007, 0.3342, 0.5403], ["N", 0.0, 0.5, 0.5264], ["N", 0.1667, 0.8333, 0.5264], ["N", 0.0, 0.0, 0.5264], ["N", 0.1667, 0.3333, 0.5264], ["N", 0.3333, 0.6667, 0.5264], ["N", 0.3333, 0.1667, 0.5264], ["N", 0.5, 0.5, 0.5264], ["N", 0.6667, 0.8333, 0.5264], ["N", 0.5, 0.0, 0.5264], ["N", 0.6667, 0.3333, 0.5264], ["N", 0.8333, 0.6667, 0.5264], ["N", 0.8333, 0.1667, 0.5264], ["Ga", 0.0, 0.5, 0.4849], ["Ga", 0.1667, 0.8333, 0.4849], ["Ga", 0.0, 0.0, 0.4849], ["Ga", 0.1667, 0.3333, 0.4849], ["Ga", 0.3333, 0.6667, 0.4849], ["Ga", 0.3333, 0.1667, 0.4849], ["Ga", 0.5, 0.5, 0.4849], ["Ga", 0.6667, 0.8333, 0.4849], ["Ga", 0.5, 0.0, 0.4849], ["Ga", 0.6667, 0.3333, 0.4849], ["Ga", 0.8333, 0.6667, 0.4849], ["Ga", 0.8333, 0.1667, 0.4849], ["N", 0.1667, 0.6667, 0.4713], ["N", 0.3333, 1.0, 0.4713], ["N", 0.1667, 0.1667, 0.4713], ["N", 0.3333, 0.5, 0.4713], ["N", 0.5, 0.8333, 0.4713], ["N", 0.5, 0.3333, 0.4713], ["N", 0.6667, 0.6667, 0.4713], ["N", 0.8333, 1.0, 0.4713], ["N", 0.6667, 0.1667, 0.4713], ["N", 0.8333, 0.5, 0.4713], ["N", 0.0, 0.8333, 0.4713], ["N", 1.0, 0.3333, 0.4713], ["Ga", 0.1667, 0.6667, 0.4298], ["Ga", 0.3333, 1.0, 0.4298], ["Ga", 0.1667, 0.1667, 0.4298], ["Ga", 0.3333, 0.5, 0.4298], ["Ga", 0.5, 0.8333, 0.4298], ["Ga", 0.5, 0.3333, 0.4298], ["Ga", 0.6667, 0.6667, 0.4298], ["Ga", 0.8333, 1.0, 0.4298], ["Ga", 0.6667, 0.1667, 0.4298], ["Ga", 0.8333, 0.5, 0.4298], ["Ga", 0.0, 0.8333, 0.4298], ["Ga", 1.0, 0.3333, 0.4298], ["N", 0.0, 0.5, 0.4162], ["N", 0.1667, 0.8333, 0.4162], ["N", 0.0, 0.0, 0.4162], ["N", 0.1667, 0.3333, 0.4162], ["N", 0.3333, 0.6667, 0.4162], ["N", 0.3333, 0.1667, 0.4162], ["N", 0.5, 0.5, 0.4162], ["N", 0.6667, 0.8333, 0.4162], ["N", 0.5, 0.0, 0.4162], ["N", 0.6667, 0.3333, 0.4162], ["N", 0.8333, 0.6667, 0.4162], ["N", 0.8333, 0.1667, 0.4162], ["Ga", 0.0, 0.5, 0.3747], ["Ga", 0.1667, 0.8333, 0.3747], ["Ga", 0.0, 0.0, 0.3747], ["Ga", 0.1667, 0.3333, 0.3747], ["Ga", 0.3333, 0.6667, 0.3747], ["Ga", 0.3333, 0.1667, 0.3747], ["Ga", 0.5, 0.5, 0.3747], ["Ga", 0.6667, 0.8333, 0.3747], ["Ga", 0.5, 0.0, 0.3747], ["Ga", 0.6667, 0.3333, 0.3747], ["Ga", 0.8333, 0.6667, 0.3747], ["Ga", 0.8333, 0.1667, 0.3747], ["N", 0.1667, 0.6667, 0.3611], ["N", 0.3333, 1.0, 0.3611], ["N", 0.1667, 0.1667, 0.3611], ["N", 0.3333, 0.5, 0.3611], ["N", 0.5, 0.8333, 0.3611], ["N", 0.5, 0.3333, 0.3611], ["N", 0.6667, 0.6667, 0.3611], ["N", 0.8333, 1.0, 0.3611], ["N", 0.6667, 0.1667, 0.3611], ["N", 0.8333, 0.5, 0.3611], ["N", 0.0, 0.8333, 0.3611], ["N", 1.0, 0.3333, 0.3611], ["H", 0.3333, 1.0, 0.3395], ["H", 0.1667, 0.1667, 0.3395], ["H", 0.3333, 0.5, 0.3395], ["H", 0.5, 0.8333, 0.3395], ["H", 0.6667, 0.6667, 0.3395], ["H", 0.6667, 0.1667, 0.3395], ["H", 0.8333, 0.5, 0.3395], ["H", 0.0, 0.8333, 0.3395], ["H", 1.0, 0.3333, 0.3395], ["Ga", 0.9995, 0.5002, 0.0013], ["Ga", 0.1674, 0.8339, 0.0036], ["Ga", 0.9978, 0.9988, 0.9997], ["Ga", 0.1673, 0.3326, 0.9983], ["Ga", 0.3291, 0.6678, 0.0005], ["Ga", 0.3317, 0.1653, 0.9991], ["Ga", 0.4987, 0.4983, 0.9986], ["Ga", 0.6568, 0.8265, 0.9996], ["Ga", 0.4993, 0.9991, 0.9984], ["Ga", 0.6663, 0.329, 0.0018], ["Ga", 0.8277, 0.6611, 0.9999], ["Ga", 0.8344, 0.1645, 0.0014], ["N", 0.1643, 0.6657, 0.0153], ["N", 0.3353, 0.0028, 0.014], ["N", 0.1653, 0.1668, 0.0133], ["N", 0.3333, 0.5001, 0.0119], ["N", 0.4951, 0.832, 0.0145], ["N", 0.4988, 0.3321, 0.013], ["N", 0.6627, 0.6624, 0.0133], ["N", 0.8282, 0.9926, 0.0131], ["N", 0.6674, 0.1641, 0.0137], ["N", 0.8317, 0.4977, 0.014], ["N", 0.9944, 0.8295, 0.0132], ["N", 0.0034, 0.3349, 0.0134], ["Ga", 0.1669, 0.6664, 0.0559], ["Ga", 0.335, 0.0015, 0.0551], ["Ga", 0.1668, 0.1671, 0.0546], ["Ga", 0.3334, 0.5, 0.0543], ["Ga", 0.4994, 0.8336, 0.0551], ["Ga", 0.4993, 0.3332, 0.0547], ["Ga", 0.6658, 0.6661, 0.0547], ["Ga", 0.8323, 0.9982, 0.0547], ["Ga", 0.6663, 0.1656, 0.0551], ["Ga", 0.8334, 0.5001, 0.0553], ["Ga", 0.9984, 0.8328, 0.055], ["Ga", 0.0013, 0.3339, 0.0549], ["N", 0.0, 0.5, 0.0687], ["N", 0.1667, 0.8333, 0.0687], ["N", 0.0, 0.0, 0.0687], ["N", 0.1667, 0.3333, 0.0687], ["N", 0.3333, 0.6667, 0.0687], ["N", 0.3333, 0.1667, 0.0687], ["N", 0.5, 0.5, 0.0687], ["N", 0.6667, 0.8333, 0.0687], ["N", 0.5, 0.0, 0.0687], ["N", 0.6667, 0.3333, 0.0687], ["N", 0.8333, 0.6667, 0.0687], ["N", 0.8333, 0.1667, 0.0687], ["Ga", 0.0, 0.5, 0.1102], ["Ga", 0.1667, 0.8333, 0.1102], ["Ga", 0.0, 0.0, 0.1102], ["Ga", 0.1667, 0.3333, 0.1102], ["Ga", 0.3333, 0.6667, 0.1102], ["Ga", 0.3333, 0.1667, 0.1102], ["Ga", 0.5, 0.5, 0.1102], ["Ga", 0.6667, 0.8333, 0.1102], ["Ga", 0.5, 0.0, 0.1102], ["Ga", 0.6667, 0.3333, 0.1102], ["Ga", 0.8333, 0.6667, 0.1102], ["Ga", 0.8333, 0.1667, 0.1102], ["N", 0.1667, 0.6667, 0.1237], ["N", 0.3333, 1.0, 0.1237], ["N", 0.1667, 0.1667, 0.1237], ["N", 0.3333, 0.5, 0.1237], ["N", 0.5, 0.8333, 0.1237], ["N", 0.5, 0.3333, 0.1237], ["N", 0.6667, 0.6667, 0.1237], ["N", 0.8333, 1.0, 0.1237], ["N", 0.6667, 0.1667, 0.1237], ["N", 0.8333, 0.5, 0.1237], ["N", 0.0, 0.8333, 0.1237], ["N", 1.0, 0.3333, 0.1237], ["Ga", 0.1667, 0.6667, 0.1652], ["Ga", 0.3333, 1.0, 0.1652], ["Ga", 0.1667, 0.1667, 0.1652], ["Ga", 0.3333, 0.5, 0.1652], ["Ga", 0.5, 0.8333, 0.1652], ["Ga", 0.5, 0.3333, 0.1652], ["Ga", 0.6667, 0.6667, 0.1652], ["Ga", 0.8333, 1.0, 0.1652], ["Ga", 0.6667, 0.1667, 0.1652], ["Ga", 0.8333, 0.5, 0.1652], ["Ga", 0.0, 0.8333, 0.1652], ["Ga", 1.0, 0.3333, 0.1652], ["N", 0.0, 0.5, 0.1788], ["N", 0.1667, 0.8333, 0.1788], ["N", 0.0, 0.0, 0.1788], ["N", 0.1667, 0.3333, 0.1788], ["N", 0.3333, 0.6667, 0.1788], ["N", 0.3333, 0.1667, 0.1788], ["N", 0.5, 0.5, 0.1788], ["N", 0.6667, 0.8333, 0.1788], ["N", 0.5, 0.0, 0.1788], ["N", 0.6667, 0.3333, 0.1788], ["N", 0.8333, 0.6667, 0.1788], ["N", 0.8333, 0.1667, 0.1788], ["Ga", 0.0, 0.5, 0.2203], ["Ga", 0.1667, 0.8333, 0.2203], ["Ga", 0.0, 0.0, 0.2203], ["Ga", 0.1667, 0.3333, 0.2203], ["Ga", 0.3333, 0.6667, 0.2203], ["Ga", 0.3333, 0.1667, 0.2203], ["Ga", 0.5, 0.5, 0.2203], ["Ga", 0.6667, 0.8333, 0.2203], ["Ga", 0.5, 0.0, 0.2203], ["Ga", 0.6667, 0.3333, 0.2203], ["Ga", 0.8333, 0.6667, 0.2203], ["Ga", 0.8333, 0.1667, 0.2203], ["N", 0.1667, 0.6667, 0.2339], ["N", 0.3333, 1.0, 0.2339], ["N", 0.1667, 0.1667, 0.2339], ["N", 0.3333, 0.5, 0.2339], ["N", 0.5, 0.8333, 0.2339], ["N", 0.5, 0.3333, 0.2339], ["N", 0.6667, 0.6667, 0.2339], ["N", 0.8333, 1.0, 0.2339], ["N", 0.6667, 0.1667, 0.2339], ["N", 0.8333, 0.5, 0.2339], ["N", 0.0, 0.8333, 0.2339], ["N", 1.0, 0.3333, 0.2339], ["H", 0.3333, 1.0, 0.2555], ["H", 0.1667, 0.1667, 0.2555], ["H", 0.3333, 0.5, 0.2555], ["H", 0.5, 0.8333, 0.2555], ["H", 0.6667, 0.6667, 0.2555], ["H", 0.6667, 0.1667, 0.2555], ["H", 0.8333, 0.5, 0.2555], ["H", 0.0, 0.8333, 0.2555], ["H", 1.0, 0.3333, 0.2555], ["O", 0.6089, 0.4029, 0.7367], ["Zr", 0.3738, 0.5852, 0.8631], ["Nb", 0.3457, 0.8849, 0.6635], ["O", 0.1861, 0.3315, 0.9581], ["Zr", 0.7567, 0.0683, 0.8939], ["O", 0.5218, 0.5359, 0.847], ["O", 0.3495, 0.4798, 0.9034], ["O", 0.0588, 0.4637, 0.6895], ["O", 0.1773, 0.7396, 0.6765], ["O", 0.3013, 0.7309, 0.7991], ["O", 0.2667, 0.6941, 0.8606], ["O", 0.4397, 0.9776, 0.867], ["O", 0.3712, 0.4582, 0.7653], ["O", 0.2486, 0.4526, 0.8364], ["O", 0.8079, 0.1461, 0.6328], ["Zr", 0.2193, 0.3571, 0.7981], ["O", 0.655, 0.7029, 0.6873], ["N", 0.8051, 0.0003, 0.6881], ["Nb", 0.3322, 0.3461, 0.9296], ["O", 0.6555, 0.1913, 0.8959], ["O", 0.8165, 0.6346, 0.6342], ["N", 0.0135, 0.2581, 0.7294], ["O", 0.5048, 0.773, 0.841], ["Nb", 0.6608, 0.4584, 0.9405], ["Nb", 0.5111, 0.6838, 0.6628], ["O", 0.3206, 0.2078, 0.6337], ["N", 0.034, 0.562, 0.6334], ["O", 0.4886, 0.2474, 0.8524], ["Nb", 0.9023, 0.5238, 0.8782], ["Nb", 0.5777, 0.4226, 0.8311], ["O", 0.7019, 0.0246, 0.7432], ["O", 0.2976, 0.0311, 0.9012], ["Nb", 0.158, 0.524, 0.6531], ["O", 0.8705, 0.0041, 0.9166], ["O", 0.17, 0.8415, 0.9644], ["Zr", 0.1684, 0.9986, 0.9378], ["O", 0.4903, 0.4616, 0.9579], ["Nb", 0.031, 0.4396, 0.7273], ["O", 0.0214, 0.0122, 0.9607], ["Zr", 0.3128, 0.3312, 0.6615], ["O", 0.7778, 0.614, 0.9614], ["Nb", 0.4555, 0.3526, 0.7668], ["O", 0.3067, 0.7743, 0.9149], ["O", 0.9995, 0.7041, 0.8628], ["O", 0.9599, 0.8221, 0.6859], ["Nb", 0.1441, 0.6592, 0.7755], ["O", 0.7499, 0.4874, 0.8478], ["Zr", 0.6437, 0.0967, 0.7779], ["O", 0.0481, 0.569, 0.9043], ["Nb", 0.6542, 0.474, 0.6555], ["O", 0.7452, 0.9923, 0.7948], ["O", 0.7968, 0.5305, 0.6884], ["Zr", 0.2133, 0.8253, 0.8818], ["O", 0.6276, 0.4521, 0.7922], ["O", 0.1325, 0.19, 0.7733], ["O", 0.3202, 0.1578, 0.96], ["O", 0.5882, 0.8963, 0.9062], ["Nb", 0.4863, 0.8352, 0.9411], ["O", 0.0135, 0.5369, 0.9628], ["O", 0.0843, 0.8046, 0.9166], ["O", 0.343, 0.5324, 0.6782], ["Zr", 0.0371, 0.7955, 0.82], ["Nb", 0.794, 0.5344, 0.7277], ["O", 0.3386, 0.6814, 0.635], ["Nb", 0.4007, 0.8536, 0.8315], ["O", 0.6693, 0.3287, 0.9618], ["O", 0.6591, 0.3467, 0.6325], ["O", 0.8275, 0.3396, 0.7251], ["O", 0.4822, 0.8375, 0.6787], ["Nb", 0.9507, 0.3866, 0.8151], ["O", 0.2996, 0.6774, 0.9615], ["O", 0.9306, 0.3968, 0.8548], ["O", 0.5042, 0.0007, 0.6351], ["Nb", 0.1396, 0.6817, 0.94], ["O", 0.2051, 0.2208, 0.6961], ["N", 0.5175, 0.5195, 0.6387], ["N", 0.168, 0.3719, 0.6365], ["O", 0.2187, 0.8694, 0.6312], ["O", 0.5957, 0.7798, 0.9629], ["Nb", 0.794, 0.137, 0.7134], ["O", 0.5115, 0.3431, 0.6823], ["O", 0.8794, 0.1721, 0.9642], ["O", 0.5025, 0.0083, 0.8079], ["Nb", 0.9909, 0.1702, 0.9354], ["O", 0.9568, 0.5667, 0.7485], ["Nb", 0.8372, 0.8495, 0.705], ["O", 0.4797, 0.3138, 0.9135], ["O", 0.7924, 0.699, 0.734], ["O", 0.1984, 0.6127, 0.741], ["O", 0.0049, 0.9171, 0.6324], ["O", 0.7821, 0.2815, 0.798], ["Zr", 0.0193, 0.7606, 0.6498], ["O", 0.1154, 0.8101, 0.7798], ["O", 0.2236, 0.8871, 0.8378], ["O", 0.7675, 0.4964, 0.9063], ["Nb", 0.4813, 0.1525, 0.8853], ["O", 0.0095, 0.2424, 0.8179], ["N", 0.5053, 0.9857, 0.9591], ["Zr", 0.5105, 0.1876, 0.7095], ["O", 0.3604, 0.0227, 0.6885], ["O", 0.0945, 0.4478, 0.7841], ["Nb", 0.6797, 0.0118, 0.656], ["O", 0.9799, 0.9835, 0.7308], ["O", 0.5407, 0.1446, 0.75], ["Nb", 0.1261, 0.1662, 0.7328], ["O", 0.9998, 0.5814, 0.8089], ["N", 0.6419, 0.8387, 0.6362], ["O", 0.3397, 0.2094, 0.7408], ["N", 0.6531, 0.1358, 0.6893], ["O", 0.7954, 0.0361, 0.8552], ["N", 0.9505, 0.9155, 0.8217], ["Nb", 0.8812, 0.036, 0.8209], ["O", 0.3752, 0.2993, 0.8046], ["O", 0.9366, 0.2551, 0.9089], ["O", 0.1721, 0.1788, 0.9161]]}, "definitions": "The barrier for holes is the channel's valence edge less the insulator's, and that for electrons is the insulator's conduction edge less the channel's. By our own rule, the glass's valence edge passes over one filled level for every 20 anions, which in oxides usually puts it 0.2 to 0.7 eV under the highest, and with nitrogen can put it further. Its conduction edge passes over up to as many empty levels that are spread over fewer than ten atoms.", "run_times": ["r²SCAN and HSE06 on the channel's crystal (4 atoms): 11 s on 16 vCPUs (Intel Xeon).", "melt, quench and vibrations of the glass with PET-MAD, 6 runs (97 atoms): 1,250 to 1,860 s each on 4 vCPUs (AMD EPYC, Intel Xeon).", "r²SCAN relaxation of the glass in the DFT code, 6 runs (97 atoms): 239 to 805 s each on 16 vCPUs (AMD EPYC, Intel Xeon).", "levels of the glass in the DFT code, once with HSE06 and twice with dielectric-dependent PBE0, 6 runs (97 atoms): 203 to 1,897 s each on 16 vCPUs (AMD EPYC, Intel Xeon).", "melt and quench of the insulator on the channel with PET-MAD, 10 runs (283 atoms): 736 to 1,772 s each on 16 vCPUs (AMD EPYC, Intel Xeon).", "r²SCAN relaxation of the stack in the DFT code, 10 runs (373 atoms): 384 to 785 s each on 16 vCPUs (AMD EPYC, Intel Xeon)."]}